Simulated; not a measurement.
{"step": "IrCl(CO)3* → Ir(CO)3* + Cl*", "covered_by": "Cl*, 7 in the cell, or 6.8 a nm²", "face": "Ir(111)", "about": "Part of a network of reactions for the thermal atomic layer deposition of Ir on itself. The slab was cut from the crystal at rev-vdW-DF2's lattice (a = 3.859 Å), and is 11.1 Å thick, with its lowest 67% of atoms held. In rev-vdW-DF2's tests of this slab with Cl, CO and an adatom, a finer k-mesh than the energies' moved an energy of adsorption by up to 0.02 eV (1.0%), a wider cell (where the site was the same) by 0.05 eV (2.3%), and more held layers by 0.06 eV (2.9%), where the percentages are of those energies' mean size.", "method": "Plane-wave PAW DFT in our DFT code. rev-vdW-DF2 made the structures and vibrations, from starts that learned potentials proposed, and r²SCAN+rVV10, optB88-vdW and RPBE are single points on those structures. optB88-vdW is close kin to rev-vdW-DF2, so their agreement shows little. RPBE has no dispersion, so it binds large fragments too weakly, to the slab and to each other. A star marks what is adsorbed. Energies are electronic, with no zero-point energy unless they say so. PET-MAD ran with D3 dispersion. The slab is Ir96, with its lowest 64 atoms held, in a cell of 1.03 nm² by 30 Å, with a dipole correction. Its k-mesh is 2×2 shifted for structures and 3×3 shifted for energies, which are extrapolated from a Gaussian smearing of 0.2 eV. Each energy had a search for lower electronic states. rev-vdW-DF2's also tested for a magnet, and the other methods have spin only where it found one. In a bond or a structure the slab's atoms are marked (s) and the layer's (l), and z is from the slab's highest atom under the layer alone. Atoms count as bonded within 1.22 times the sum of their covalent radii plus 0.1 Å, and hollows of different stacking aren't told apart. Wavenumbers are with the slab held still, so by the reduced mass the stretch of a bond to one of its atoms is too low, by up to about half where that atom is much the lighter. The layer is held still too, so the stretch of a heavy atom's bond to one of its light atoms can be several times too low. The layer's copies are spectators, and whatever the equation names is added to them. Every structure has that same count, which stay whole on the slab but are arranged anew, and its energy is taken against the layer alone, as its own search arranged it, which needn't be the lowest way. What is added can squeeze the spectators into the rest of a small cell, which can cost more than on a wide face at this coverage. Only a metal atom that is added, bare or in a complex, may bond to spectators, and not if one of its ligands is their like. Any other bond to one counts as another species, and so as another step. Whether such a layer would form, or last at a process's temperature, isn't tested here. Each reactant and product is at its lowest found, in a cell of its own with the whole layer. But IrCl(CO)3* was sought by landing the free molecule, so a lower form may lie behind a barrier. A path may pass through such a form, and the values still count from the given one.", "the_layer_alone_in_rev-vdW-DF2": {"copies_by_their_bonds": {"Cl to 2 Ir": 4, "Cl to 3 Ir": 2, "Cl to 1 Ir": 1}}, "search": "The learned potential PET-MAD began 18 scans and 40 guesses with the bonds half made, tried tops in 80 further arrangements of the spectators, and refined the lowest. DFT tried 2 of its lowest paths, and a lower one may exist. Moves between sites, of the spectators too, are taken to be faster than the step.", "known_errors": ["Against 15 barriers of small molecules on Ru, Rh, Ir and NiAl, derived from measurements (three are those of functionals that match molecular beams, one of them RPBE), the mean absolute error was 0.41 eV (46% of the mean size) in rev-vdW-DF2, 0.50 (55%) in r²SCAN+rVV10, 0.35 (39%) in optB88-vdW and 0.16 (18%) in RPBE. On average rev-vdW-DF2 put the 7 from the gas 0.56 eV (77%) too low, the 5 splittings on the surface 0.29 eV (31%) too low and the 3 recombinations 0.28 eV (22%) too high. In rev-vdW-DF2, 29 differences between them of over 0.2 eV (0.87 on average) were 58% off, and 86% had the right sign. So rev-vdW-DF2 missed our pass mark (0.2 eV and 25%, with differences under 50% off and 85% right in sign). RPBE met it. Trends between faces are barely tested. No measured case had a halogen, a precursor or a large ligand, or was on Mo or a silicide.", "In all 26 whole reactions that were checked against tabulated enthalpies (of metal halides, carbonyls and RuO₄), all four methods put the way from the gaseous precursor to the film too far uphill, by a mean 1.6 to 1.9 eV a molecule (47% to 57% of the mean size). Their spread doesn't show this error, and how it's shared among the steps is unknown.", "That check is of clean faces. Among spectators only two values were checked, water's binding among O on Ru and CO's barrier to burning among O on Rh (with 0.44 of a layer, against the measured 0.5), and the mean absolute error was 0.18 eV (20% of the mean size) in rev-vdW-DF2, 0.33 (37%) in r²SCAN+rVV10, 0.18 (21%) in optB88-vdW and 0.27 (30%) in RPBE. These are too few for a pass.", "A lower arrangement may exist. A fragment that is no step's reactant has seldom had such a start.", "Of 161 random states and tops on covered faces, a search twice as long from another seed found one lower by over 0.1 eV for 29 (18%), by 1.12 eV at most, and only a higher one for 25. It found one for 1 of the 2 that had none.", "In 14 random cases with no spin in the narrower cells, VASP's r²SCAN+rVV10 gave the saddles' heights over their two ends within 0.008 eV of this program's on average (1.0% of their mean size), and 0.04 eV at worst."], "outcome": "The top is a saddle that was converged on DFT's forces, with a negative curvature along its mode. DFT relaxations from its two sides gave the structures before and after it. Those could stop at 0.05 eV/Å, so either may be a shelf and no true minimum.", "top_above_the_reactants_eV": {"covered": {"rev-vdW-DF2": 0.57, "r²SCAN+rVV10": 0.67, "optB88-vdW": 0.63, "RPBE": 0.69, "range": "0.12 eV, 19% of their mean size (0.10 eV without RPBE)"}, "clean": {"rev-vdW-DF2": 0.13, "r²SCAN+rVV10": 0.19, "optB88-vdW": 0.15, "RPBE": 0.11}}, "top_above_the_free_molecule_eV": {"covered": {"rev-vdW-DF2": -1.15, "r²SCAN+rVV10": -1.37, "optB88-vdW": -1.09, "RPBE": 1.37, "range": "2.74 eV, 220% of their mean size (0.28 eV without RPBE)", "signs": "differ, but only by RPBE's"}, "clean": {"rev-vdW-DF2": -3.2, "r²SCAN+rVV10": -3.76, "optB88-vdW": -3.09, "RPBE": -1.44}}, "rise_of_the_top_from_the_clean_face_eV": {"rev-vdW-DF2": 2.04, "r²SCAN+rVV10": 2.39, "optB88-vdW": 2.0, "RPBE": 2.82, "range": "0.82 eV, 35% of their mean size (0.39 eV without RPBE)", "signs": "agree"}, "entrance": "PET-MAD pressed the molecule through the layer onto the slab and lifted it off in several ways, and DFT relaxed only the highest point of the lowest one or two, with the height of its centre held and springs that keep its bonds from stretching far, which can raise it. A point whose layer then moved by over 0.8 Å is passed over, so the easiest way in may be lower. It lay 4.2 Å from the slab, and at -0.40 eV against the free molecule in rev-vdW-DF2. So no clear barrier over the gas was seen, but the potential may hide one further in.", "rates": {"about": "By transition-state theory, at kT/h over the highest in free energy of the top and the two sides, with no tunnelling, diffusion or count of equivalent paths. Where two fragments meet, a constant is per site, and is to be multiplied by both coverages. The adsorbate's atoms vibrate harmonically on a rigid slab, with imaginary modes and those under 50 cm⁻¹ raised to that, which understates the entropy of what is loosely bound. They leave out the layer's own vibrations and the entropy of its arrangements. The products apart have no energy here, so no rise to them is counted.", "°C": [200, 300, 400], "forward": {"rev-vdW-DF2_zero_point_change_to_the_top_eV": 0.0, "rev-vdW-DF2_prefactor_over_the_top_at_300_°C_per_s": "6.2e+12", "log10_rate_constant_per_s": {"rev-vdW-DF2": [6.8, 7.8, 8.6], "r²SCAN+rVV10": [5.7, 7.0, 7.8], "optB88-vdW": [6.1, 7.3, 8.1], "RPBE": [5.4, 6.7, 7.6], "range": [1.4, 1.1, 1.0], "range_without_RPBE": [1.1, 0.8, 0.8]}}, "from_the_gas": {"about": "Of an ideal gas that is trapped at every collision, and then either leaves or takes this step, on 15 sites a nm². It assumes a free way to where the path begins, which may be a ready hole in the layer, so the real chance may be orders of magnitude lower.", "collisions_per_site_and_s_at_10_Pa": [4600.0, 4200.0, 3800.0], "log10_chance_per_collision_if_the_way_in_is_free": {"rev-vdW-DF2": [0.0, 0.0, 0.0], "r²SCAN+rVV10": [0.0, 0.0, 0.0], "optB88-vdW": [0.0, 0.0, 0.0], "RPBE": [-21.6, -18.9, -17.0], "range": [21.6, 18.9, 17.0], "range_without_RPBE": [0.0, 0.0, 0.0]}}}, "in_rev-vdW-DF2": {"apart": {"IrCl(CO)3*": "Ir to 3 Ir; C to 1 Ir; Cl to 1 Ir", "Cl*": "Cl to 1 Ir"}, "along_the_path": {"before": {"eV_against_the_top_on_the_structures_mesh": -0.1, "parting_Ir1–Cl8_Å": 2.57, "bonded": "Ir to 3 Ir; C to 1 Ir; Cl to 1 Ir"}, "top": {"eV_against_the_top_on_the_structures_mesh": 0.0, "parting_Ir1–Cl8_Å": 3.47, "bonded": "Ir to 3 Ir; C to 1 Ir; Cl to 1 Ir"}, "after": {"eV_against_the_top_on_the_structures_mesh": -0.02, "parting_Ir1–Cl8_Å": 3.84, "bonded": "Ir to 3 Ir; C to 1 Ir; Cl to 3 Ir"}}, "at_the_top": {"bonds_to_the_slab_Å": {"Ir1–Ir(s)": [2.64, 2.65, 2.92], "C6–Ir(s)": [1.99], "Cl8–Ir(s)": [2.34]}, "own_bonds_Å": {"Ir1–C2": 1.9, "C2–O3": 1.15, "Ir1–C4": 1.9, "C4–O5": 1.15, "Ir1–C6": 2.04, "C6–O7": 1.18}, "bader_charge_e": -0.2, "bader_charges_e": {"Ir1": 0.51, "C2": 1.0, "O3": -1.08, "C4": 1.01, "O5": -1.08, "C6": 0.84, "O7": -1.08, "Cl8": -0.32}, "work_function_eV": {"the_layer_alone": 5.58, "with_it": 5.92}, "wavenumbers_cm-1": "31 33 59 74 74 91 105 112 132 179 266 281 401 403 407 443 455 469 497 506 570 1775 2005 2047", "to_the_nearest_spectators_Å": ["O7–Cl(l) 2.85", "Cl8–Cl(l) 3.02", "Cl8–Cl(l) 3.02"], "structure_Å": "Ir1 0.00 0.00 2.15; C2 0.74 -1.17 3.45; O3 1.10 -1.91 4.26; C4 -0.65 1.23 3.44; O5 -1.11 1.91 4.25; C6 -1.77 -1.02 2.10; O7 -2.40 -1.39 3.03; Cl8 3.01 1.73 2.15; Ir(s) -1.80 -1.05 0.10; Ir(s) -0.49 1.32 -0.09; Ir(s) 0.90 -1.08 -0.09; Ir(s) 2.24 1.30 -0.02; Cl(l) -4.65 -2.69 1.87; Cl(l) 3.62 -1.22 2.28; Cl(l) 0.75 3.74 2.28"}}, "notes": ["In RPBE the reactant lies above the free molecule at this structure, so barriers and rates from that state mean little there."], "doubts": ["Some of these results are doubtful; see the notes after them."], "notes_on_the_results": {"doubts": ["On PET-MAD 22 of 64 starts of IrCl(CO)3* on the clean face broke up, so it may split as it lands. Its state is only the lowest that stayed whole.", "On a rigid slab the saddle has no imaginary mode, so its lowest one is left out of the rates."]}, "run_times": ["a search for a fragment's layers with the learned potential PET-MAD (112 atoms): 2,053 s on 16 vCPUs (AMD EPYC).", "anneals by molecular dynamics, and relaxations with a learned potential, and not DFT (103 atoms): 109 s on one shared H100.", "relaxations with a learned potential, and not DFT (103 atoms): 1 s on one shared H100.", "rev-vdW-DF2 relaxation of a slab in our DFT code, 4 runs (103 atoms): 81 to 131 s each on 16 vCPUs (AMD EPYC).", "rev-vdW-DF2 single point on a slab in our DFT code, with a search for lower electronic states, 4 runs (103 to 111 atoms): 47 to 955 s each on 16 vCPUs (AMD EPYC, Intel Xeon).", "a search for a fragment's poses with the learned potential PET-MAD (104 atoms): 757 s on 16 vCPUs (AMD EPYC).", "a search for a step's saddles with the learned potential PET-MAD, 2 runs (104 to 111 atoms): 910 to 1,981 s each on 16 vCPUs (AMD EPYC, Intel Xeon).", "a search for a fragment's poses among spectators with the learned potential PET-MAD (111 atoms): 1,052 s on 16 vCPUs (Intel Xeon).", "rev-vdW-DF2 search for a saddle and its ends in our DFT code, with the learned potential PET-MAD choosing the steps (111 atoms): 1,106 s on 16 vCPUs (AMD EPYC).", "r²SCAN+rVV10 single point on a slab in our DFT code, with a search for lower electronic states, 2 runs (103 to 111 atoms): 290 to 401 s each on 16 vCPUs (AMD EPYC, Intel Xeon).", "optB88-vdW single point on a slab in our DFT code, with a search for lower electronic states, 2 runs (103 to 111 atoms): 82 to 98 s each on 16 vCPUs (AMD EPYC).", "RPBE single point on a slab in our DFT code, with a search for lower electronic states, 2 runs (103 to 111 atoms): 69 to 77 s each on 16 vCPUs (AMD EPYC, Intel Xeon).", "rev-vdW-DF2 force constants of an adsorbate by finite differences in our DFT code, 2 runs (111 atoms): 587 to 1,317 s each on 16 vCPUs (AMD EPYC, Intel Xeon)."]}